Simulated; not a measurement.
{"formula": "MnTa2O6", "space_group": "Pbcn", "property": "shifts of the vibrations at Γ with pressure", "method": {"name": "harmonic modes at Γ, from force constants by displacements in r²SCAN+U, in cells with 2% less and more volume, with the shape and atoms relaxed, in the same magnetic order", "program": "The DFT code, with our own scripts for the modes and their slopes", "known_error": "We haven't tested a magnet's slopes against measurement, but in 14 insulators without moments, half of 62 measured slopes, all under 10 cm⁻¹ per GPa, were met within 0.4."}, "notes": ["A Grüneisen parameter is −d ln ν/d ln V, and a slope is that times the frequency over the bulk modulus, both at zero pressure and 0 K.", "In our tests, two codes' Grüneisen parameters differed by up to 0.15 for lines above 170 cm⁻¹, and mostly by up to 0.4 for those from 90 to 150, and none under 90 was compared. For a line near 90 cm⁻¹ that pressure softens fast, they were −5.9 and −4.4.", "Polar modes are taken at their transverse frequencies.", "The values leave out spin–orbit coupling.", "The remaining notes are on the crystal's structure and ground state.", "In our tests on oxides of divalent Mn or Ni, the gap in r²SCAN with a U was mostly too narrow, by up to 1.8 eV.", "r²SCAN+U can choose the wrong magnetic order, or give one to a crystal that really has none."], "structure": {"cell": {"a": 14.458, "b": 5.787, "c": 5.091}, "sites": [["Mn", "4c", 0, 0.1732, 0.25], ["Ta", "8d", 0.1624, 0.3234, 0.7354], ["O", "8d", 0.0821, 0.1172, 0.5956], ["O", "8d", 0.0996, 0.4014, 0.0589], ["O", "8d", 0.2442, 0.3716, 0.4101]], "relaxed_in": "r²SCAN+U (U = 1.7 eV on Mn)", "starting_structure": "a measured one from the Crystallography Open Database"}, "values": {"highest_mode_slope_cm-1_per_GPa": 3.0, "highest_mode_gruneisen_parameter": 0.51, "least_gruneisen_parameter_of_modes_from_50_cm-1": -0.74, "modes": [{"frequency_cm-1": 55, "symmetry": "B3g", "allowed_in": "Raman", "gruneisen_parameter": 2.5, "slope_cm-1_per_GPa": 0.9, "kinetic_energy_and_motion": "Ta 82%, O 18%"}, {"frequency_cm-1": 56, "symmetry": "Ag", "allowed_in": "Raman", "gruneisen_parameter": 1.1, "slope_cm-1_per_GPa": 0.4, "kinetic_energy_and_motion": "Ta 84%, O 16%"}, {"frequency_cm-1": 76, "symmetry": "Au", "allowed_in": "neither Raman nor infrared", "gruneisen_parameter": 2.4, "slope_cm-1_per_GPa": 1.2, "kinetic_energy_and_motion": "Ta 62%, Mn 24%"}, {"frequency_cm-1": 94, "symmetry": "B2g", "allowed_in": "Raman", "gruneisen_parameter": 1.6, "slope_cm-1_per_GPa": 1.0, "kinetic_energy_and_motion": "Ta 83%, O 17%"}, {"frequency_cm-1": 96, "symmetry": "B3u", "allowed_in": "infrared", "gruneisen_parameter": 0.3, "slope_cm-1_per_GPa": 0.2, "kinetic_energy_and_motion": "Ta 58%, Mn 27%, O 15%"}, {"frequency_cm-1": 108, "symmetry": "B2u", "allowed_in": "infrared", "gruneisen_parameter": 1.4, "slope_cm-1_per_GPa": 1.0, "kinetic_energy_and_motion": "Ta 87%"}, {"frequency_cm-1": 108, "symmetry": "B1g", "allowed_in": "Raman", "gruneisen_parameter": 2.1, "slope_cm-1_per_GPa": 1.5, "kinetic_energy_and_motion": "Ta 85%"}, {"frequency_cm-1": 110, "symmetry": "B2g", "allowed_in": "Raman", "gruneisen_parameter": 0.3, "slope_cm-1_per_GPa": 0.2, "kinetic_energy_and_motion": "Ta 72%, Mn 16%"}, {"frequency_cm-1": 112, "symmetry": "B3g", "allowed_in": "Raman", "gruneisen_parameter": 1.5, "slope_cm-1_per_GPa": 1.1, "kinetic_energy_and_motion": "Ta 88%"}, {"frequency_cm-1": 119, "symmetry": "Ag", "allowed_in": "Raman", "gruneisen_parameter": 0.5, "slope_cm-1_per_GPa": 0.4, "kinetic_energy_and_motion": "Ta 67%, Mn 25%"}, {"frequency_cm-1": 132, "symmetry": "B1u", "allowed_in": "infrared", "gruneisen_parameter": 0.7, "slope_cm-1_per_GPa": 0.6, "kinetic_energy_and_motion": "Ta 80%"}, {"frequency_cm-1": 145, "symmetry": "B1u", "allowed_in": "infrared", "gruneisen_parameter": 1.6, "slope_cm-1_per_GPa": 1.6, "kinetic_energy_and_motion": "Mn 43%, Ta 36%, O 21%"}, {"frequency_cm-1": 147, "symmetry": "B1g", "allowed_in": "Raman", "gruneisen_parameter": 1.4, "slope_cm-1_per_GPa": 1.3, "kinetic_energy_and_motion": "Ta 54%, Mn 39%"}, {"frequency_cm-1": 151, "symmetry": "B1g", "allowed_in": "Raman", "gruneisen_parameter": 0.5, "slope_cm-1_per_GPa": 0.5, "kinetic_energy_and_motion": "Ta 57%, O 22%, Mn 21%"}, {"frequency_cm-1": 157, "symmetry": "Au", "allowed_in": "neither Raman nor infrared", "gruneisen_parameter": 0.7, "slope_cm-1_per_GPa": 0.8, "kinetic_energy_and_motion": "Ta 82%"}, {"frequency_cm-1": 161, "symmetry": "B2g", "allowed_in": "Raman", "gruneisen_parameter": 1.3, "slope_cm-1_per_GPa": 1.3, "kinetic_energy_and_motion": "Ta 66%, Mn 26%"}, {"frequency_cm-1": 163, "symmetry": "B3u", "allowed_in": "infrared", "gruneisen_parameter": 1.9, "slope_cm-1_per_GPa": 2.0, "kinetic_energy_and_motion": "Mn 51%, Ta 32%, O 17%"}, {"frequency_cm-1": 164, "symmetry": "B3g", "allowed_in": "Raman", "gruneisen_parameter": 2.4, "slope_cm-1_per_GPa": 2.5, "kinetic_energy_and_motion": "Mn 80%"}, {"frequency_cm-1": 166, "symmetry": "B1u", "allowed_in": "infrared", "gruneisen_parameter": 0.2, "slope_cm-1_per_GPa": 0.2, "kinetic_energy_and_motion": "Mn 42%, Ta 30%, O 28%"}, {"frequency_cm-1": 168, "symmetry": "B2u", "allowed_in": "infrared", "gruneisen_parameter": 2.7, "slope_cm-1_per_GPa": 3.0, "kinetic_energy_and_motion": "Mn 69%, Ta 18%"}, {"frequency_cm-1": 168, "symmetry": "Au", "allowed_in": "neither Raman nor infrared", "gruneisen_parameter": 1.1, "slope_cm-1_per_GPa": 1.2, "kinetic_energy_and_motion": "Ta 63%, Mn 27%"}, {"frequency_cm-1": 172, "symmetry": "B1g", "allowed_in": "Raman", "gruneisen_parameter": 1.13, "slope_cm-1_per_GPa": 1.3, "kinetic_energy_and_motion": "Mn 58%, Ta 33%"}, {"frequency_cm-1": 174, "symmetry": "B3g", "allowed_in": "Raman", "gruneisen_parameter": 0.77, "slope_cm-1_per_GPa": 0.9, "kinetic_energy_and_motion": "Mn 51%, Ta 28%, O 21%"}, {"frequency_cm-1": 177, "symmetry": "B3u", "allowed_in": "infrared", "gruneisen_parameter": 1.29, "slope_cm-1_per_GPa": 1.5, "kinetic_energy_and_motion": "Ta 58%, O 21%, Mn 21%"}, {"frequency_cm-1": 186, "symmetry": "Ag", "allowed_in": "Raman", "gruneisen_parameter": 0.8, "slope_cm-1_per_GPa": 1.0, "kinetic_energy_and_motion": "Ta 71%, O 26%"}, {"frequency_cm-1": 190, "symmetry": "Au", "allowed_in": "neither Raman nor infrared", "gruneisen_parameter": 1.86, "slope_cm-1_per_GPa": 2.3, "kinetic_energy_and_motion": "Ta 61%, Mn 36%"}, {"frequency_cm-1": 191, "symmetry": "B3u", "allowed_in": "infrared", "gruneisen_parameter": 1.52, "slope_cm-1_per_GPa": 1.9, "kinetic_energy_and_motion": "Mn 42%, Ta 31%, O 27%"}, {"frequency_cm-1": 194, "symmetry": "B3g", "allowed_in": "Raman", "gruneisen_parameter": 0.19, "slope_cm-1_per_GPa": 0.2, "kinetic_energy_and_motion": "O 65%, Ta 24%"}, {"frequency_cm-1": 202, "symmetry": "Ag", "allowed_in": "Raman", "gruneisen_parameter": 2.49, "slope_cm-1_per_GPa": 3.3, "kinetic_energy_and_motion": "Mn 66%, Ta 23%"}, {"frequency_cm-1": 202, "symmetry": "B2u", "allowed_in": "infrared", "gruneisen_parameter": -0.22, "slope_cm-1_per_GPa": -0.3, "kinetic_energy_and_motion": "O 49%, Ta 49%"}, {"frequency_cm-1": 213, "symmetry": "B1u", "allowed_in": "infrared", "gruneisen_parameter": -0.41, "slope_cm-1_per_GPa": -0.6, "kinetic_energy_and_motion": "O 53%, Ta 29%, Mn 19%"}, {"frequency_cm-1": 213, "symmetry": "B2g", "allowed_in": "Raman", "gruneisen_parameter": 2.58, "slope_cm-1_per_GPa": 3.6, "kinetic_energy_and_motion": "Mn 54%, Ta 39%"}, {"frequency_cm-1": 215, "symmetry": "B1g", "allowed_in": "Raman", "gruneisen_parameter": 0.21, "slope_cm-1_per_GPa": 0.3, "kinetic_energy_and_motion": "Ta 35%, Mn 33%, O 32%"}, {"frequency_cm-1": 223, "symmetry": "B3u", "allowed_in": "infrared", "gruneisen_parameter": -0.74, "slope_cm-1_per_GPa": -1.1, "kinetic_energy_and_motion": "O 86%"}, {"frequency_cm-1": 223, "symmetry": "B2u", "allowed_in": "infrared", "gruneisen_parameter": 1.93, "slope_cm-1_per_GPa": 2.8, "kinetic_energy_and_motion": "O 64%, Ta 30%"}, {"frequency_cm-1": 237, "symmetry": "Ag", "allowed_in": "Raman", "gruneisen_parameter": 0.28, "slope_cm-1_per_GPa": 0.4, "kinetic_energy_and_motion": "O 84%"}, {"frequency_cm-1": 242, "symmetry": "B1u", "allowed_in": "infrared", "gruneisen_parameter": 1.73, "slope_cm-1_per_GPa": 2.8, "kinetic_energy_and_motion": "O 68%, Mn 18%"}, {"frequency_cm-1": 248, "symmetry": "B2g", "allowed_in": "Raman", "gruneisen_parameter": 0.33, "slope_cm-1_per_GPa": 0.5, "kinetic_energy_and_motion": "O 92%"}, {"frequency_cm-1": 255, "symmetry": "B1g", "allowed_in": "Raman", "gruneisen_parameter": 0.89, "slope_cm-1_per_GPa": 1.5, "kinetic_energy_and_motion": "O 54%, Mn 34%"}, {"frequency_cm-1": 261, "symmetry": "Au", "allowed_in": "neither Raman nor infrared", "gruneisen_parameter": -0.64, "slope_cm-1_per_GPa": -1.1, "kinetic_energy_and_motion": "O 89%"}, {"frequency_cm-1": 262, "symmetry": "B3g", "allowed_in": "Raman", "gruneisen_parameter": 2.24, "slope_cm-1_per_GPa": 3.9, "kinetic_energy_and_motion": "Mn 47%, O 27%, Ta 26%"}, {"frequency_cm-1": 266, "symmetry": "B3u", "allowed_in": "infrared", "gruneisen_parameter": 0.73, "slope_cm-1_per_GPa": 1.3, "kinetic_energy_and_motion": "O 59%, Mn 25%, Ta 15%"}, {"frequency_cm-1": 267, "symmetry": "B1u", "allowed_in": "infrared", "gruneisen_parameter": 0.92, "slope_cm-1_per_GPa": 1.6, "kinetic_energy_and_motion": "O 82%"}, {"frequency_cm-1": 271, "symmetry": "B3g", "allowed_in": "Raman", "gruneisen_parameter": -0.03, "slope_cm-1_per_GPa": -0.1, "kinetic_energy_and_motion": "O 100%"}, {"frequency_cm-1": 271, "symmetry": "Ag", "allowed_in": "Raman", "gruneisen_parameter": 1.47, "slope_cm-1_per_GPa": 2.6, "kinetic_energy_and_motion": "O 88%"}, {"frequency_cm-1": 284, "symmetry": "B2u", "allowed_in": "infrared", "gruneisen_parameter": -0.04, "slope_cm-1_per_GPa": -0.1, "kinetic_energy_and_motion": "O 97%"}, {"frequency_cm-1": 284, "symmetry": "Ag", "allowed_in": "Raman", "gruneisen_parameter": 0.51, "slope_cm-1_per_GPa": 1.0, "kinetic_energy_and_motion": "O 91%"}, {"frequency_cm-1": 288, "symmetry": "B2g", "allowed_in": "Raman", "gruneisen_parameter": 0.24, "slope_cm-1_per_GPa": 0.5, "kinetic_energy_and_motion": "O 94%"}, {"frequency_cm-1": 297, "symmetry": "B1u", "allowed_in": "infrared", "gruneisen_parameter": 0.35, "slope_cm-1_per_GPa": 0.7, "kinetic_energy_and_motion": "O 85%"}, {"frequency_cm-1": 303, "symmetry": "Au", "allowed_in": "neither Raman nor infrared", "gruneisen_parameter": 0.51, "slope_cm-1_per_GPa": 1.0, "kinetic_energy_and_motion": "O 97%"}, {"frequency_cm-1": 305, "symmetry": "B1g", "allowed_in": "Raman", "gruneisen_parameter": 0.6, "slope_cm-1_per_GPa": 1.2, "kinetic_energy_and_motion": "O 99%"}, {"frequency_cm-1": 312, "symmetry": "B2g", "allowed_in": "Raman", "gruneisen_parameter": 0.83, "slope_cm-1_per_GPa": 1.7, "kinetic_energy_and_motion": "O 95%"}, {"frequency_cm-1": 318, "symmetry": "B2u", "allowed_in": "infrared", "gruneisen_parameter": 0.51, "slope_cm-1_per_GPa": 1.1, "kinetic_energy_and_motion": "O 75%, Ta 24%"}, {"frequency_cm-1": 320, "symmetry": "B3g", "allowed_in": "Raman", "gruneisen_parameter": 0.61, "slope_cm-1_per_GPa": 1.3, "kinetic_energy_and_motion": "O 74%, Ta 25%"}, {"frequency_cm-1": 320, "symmetry": "B3u", "allowed_in": "infrared", "gruneisen_parameter": 1.45, "slope_cm-1_per_GPa": 3.0, "kinetic_energy_and_motion": "O 84%"}, {"frequency_cm-1": 321, "symmetry": "B1u", "allowed_in": "infrared", "gruneisen_parameter": 0.82, "slope_cm-1_per_GPa": 1.7, "kinetic_energy_and_motion": "O 65%, Mn 27%"}, {"frequency_cm-1": 323, "symmetry": "Ag", "allowed_in": "Raman", "gruneisen_parameter": 0.31, "slope_cm-1_per_GPa": 0.7, "kinetic_energy_and_motion": "O 99%"}, {"frequency_cm-1": 325, "symmetry": "B1g", "allowed_in": "Raman", "gruneisen_parameter": 1.05, "slope_cm-1_per_GPa": 2.2, "kinetic_energy_and_motion": "O 85%"}, {"frequency_cm-1": 330, "symmetry": "Au", "allowed_in": "neither Raman nor infrared", "gruneisen_parameter": 0.38, "slope_cm-1_per_GPa": 0.8, "kinetic_energy_and_motion": "O 96%"}, {"frequency_cm-1": 373, "symmetry": "B3g", "allowed_in": "Raman", "gruneisen_parameter": 1.87, "slope_cm-1_per_GPa": 4.6, "kinetic_energy_and_motion": "O 96%"}, {"frequency_cm-1": 390, "symmetry": "B1g", "allowed_in": "Raman", "gruneisen_parameter": 1.41, "slope_cm-1_per_GPa": 3.6, "kinetic_energy_and_motion": "O 95%"}, {"frequency_cm-1": 390, "symmetry": "B3u", "allowed_in": "infrared", "gruneisen_parameter": 0.13, "slope_cm-1_per_GPa": 0.3, "kinetic_energy_and_motion": "O 98%"}, {"frequency_cm-1": 395, "symmetry": "B2g", "allowed_in": "Raman", "gruneisen_parameter": 0.23, "slope_cm-1_per_GPa": 0.6, "kinetic_energy_and_motion": "O 99%"}, {"frequency_cm-1": 395, "symmetry": "Ag", "allowed_in": "Raman", "gruneisen_parameter": 0.96, "slope_cm-1_per_GPa": 2.5, "kinetic_energy_and_motion": "O 92%"}, {"frequency_cm-1": 400, "symmetry": "Au", "allowed_in": "neither Raman nor infrared", "gruneisen_parameter": 1.67, "slope_cm-1_per_GPa": 4.4, "kinetic_energy_and_motion": "O 96%"}, {"frequency_cm-1": 400, "symmetry": "B1u", "allowed_in": "infrared", "gruneisen_parameter": 0.99, "slope_cm-1_per_GPa": 2.6, "kinetic_energy_and_motion": "O 91%"}, {"frequency_cm-1": 406, "symmetry": "B2u", "allowed_in": "infrared", "gruneisen_parameter": 1.39, "slope_cm-1_per_GPa": 3.7, "kinetic_energy_and_motion": "O 98%"}, {"frequency_cm-1": 436, "symmetry": "B2u", "allowed_in": "infrared", "gruneisen_parameter": 0.91, "slope_cm-1_per_GPa": 2.6, "kinetic_energy_and_motion": "O 93%"}, {"frequency_cm-1": 436, "symmetry": "B3g", "allowed_in": "Raman", "gruneisen_parameter": 1.08, "slope_cm-1_per_GPa": 3.1, "kinetic_energy_and_motion": "O 92%; stretches Ta–O"}, {"frequency_cm-1": 444, "symmetry": "B1g", "allowed_in": "Raman", "gruneisen_parameter": 1.28, "slope_cm-1_per_GPa": 3.7, "kinetic_energy_and_motion": "O 100%"}, {"frequency_cm-1": 448, "symmetry": "Au", "allowed_in": "neither Raman nor infrared", "gruneisen_parameter": 1.22, "slope_cm-1_per_GPa": 3.6, "kinetic_energy_and_motion": "O 99%"}, {"frequency_cm-1": 459, "symmetry": "B3u", "allowed_in": "infrared", "gruneisen_parameter": 1.33, "slope_cm-1_per_GPa": 4.0, "kinetic_energy_and_motion": "O 95%"}, {"frequency_cm-1": 459, "symmetry": "B3g", "allowed_in": "Raman", "gruneisen_parameter": 1.02, "slope_cm-1_per_GPa": 3.1, "kinetic_energy_and_motion": "O 99%; stretches Ta–O"}, {"frequency_cm-1": 464, "symmetry": "B2g", "allowed_in": "Raman", "gruneisen_parameter": 1.11, "slope_cm-1_per_GPa": 3.4, "kinetic_energy_and_motion": "O 95%"}, {"frequency_cm-1": 472, "symmetry": "B2u", "allowed_in": "infrared", "gruneisen_parameter": 1.17, "slope_cm-1_per_GPa": 3.6, "kinetic_energy_and_motion": "O 99%; stretches Ta–O"}, {"frequency_cm-1": 496, "symmetry": "B3u", "allowed_in": "infrared", "gruneisen_parameter": 1.24, "slope_cm-1_per_GPa": 4.0, "kinetic_energy_and_motion": "O 94%; stretches Ta–O"}, {"frequency_cm-1": 513, "symmetry": "B1g", "allowed_in": "Raman", "gruneisen_parameter": 1.54, "slope_cm-1_per_GPa": 5.2, "kinetic_energy_and_motion": "O 97%; stretches Ta–O"}, {"frequency_cm-1": 519, "symmetry": "B2g", "allowed_in": "Raman", "gruneisen_parameter": 1.05, "slope_cm-1_per_GPa": 3.6, "kinetic_energy_and_motion": "O 99%; stretches Ta–O"}, {"frequency_cm-1": 522, "symmetry": "Ag", "allowed_in": "Raman", "gruneisen_parameter": 1.23, "slope_cm-1_per_GPa": 4.2, "kinetic_energy_and_motion": "O 98%; stretches Ta–O"}, {"frequency_cm-1": 522, "symmetry": "B1u", "allowed_in": "infrared", "gruneisen_parameter": 1.47, "slope_cm-1_per_GPa": 5.0, "kinetic_energy_and_motion": "O 95%; stretches Ta–O"}, {"frequency_cm-1": 534, "symmetry": "B1u", "allowed_in": "infrared", "gruneisen_parameter": 0.9, "slope_cm-1_per_GPa": 3.2, "kinetic_energy_and_motion": "O 98%; stretches Ta–O"}, {"frequency_cm-1": 537, "symmetry": "Ag", "allowed_in": "Raman", "gruneisen_parameter": 1.07, "slope_cm-1_per_GPa": 3.8, "kinetic_energy_and_motion": "O 97%; stretches Ta–O"}, {"frequency_cm-1": 540, "symmetry": "Au", "allowed_in": "neither Raman nor infrared", "gruneisen_parameter": 1.38, "slope_cm-1_per_GPa": 4.9, "kinetic_energy_and_motion": "O 97%; stretches Ta–O"}, {"frequency_cm-1": 567, "symmetry": "B3u", "allowed_in": "infrared", "gruneisen_parameter": 0.75, "slope_cm-1_per_GPa": 2.8, "kinetic_energy_and_motion": "O 95%; stretches Ta–O"}, {"frequency_cm-1": 596, "symmetry": "B1g", "allowed_in": "Raman", "gruneisen_parameter": 1.15, "slope_cm-1_per_GPa": 4.5, "kinetic_energy_and_motion": "O 98%; stretches Ta–O"}, {"frequency_cm-1": 599, "symmetry": "Au", "allowed_in": "neither Raman nor infrared", "gruneisen_parameter": 1.13, "slope_cm-1_per_GPa": 4.4, "kinetic_energy_and_motion": "O 98%; stretches Ta–O"}, {"frequency_cm-1": 611, "symmetry": "B2g", "allowed_in": "Raman", "gruneisen_parameter": 0.93, "slope_cm-1_per_GPa": 3.7, "kinetic_energy_and_motion": "O 93%; stretches Ta–O"}, {"frequency_cm-1": 612, "symmetry": "B3g", "allowed_in": "Raman", "gruneisen_parameter": 1.22, "slope_cm-1_per_GPa": 4.9, "kinetic_energy_and_motion": "O 98%; stretches Ta–O"}, {"frequency_cm-1": 623, "symmetry": "B2u", "allowed_in": "infrared", "gruneisen_parameter": 1.19, "slope_cm-1_per_GPa": 4.9, "kinetic_energy_and_motion": "O 98%; stretches Ta–O"}, {"frequency_cm-1": 630, "symmetry": "B1u", "allowed_in": "infrared", "gruneisen_parameter": 0.95, "slope_cm-1_per_GPa": 3.9, "kinetic_energy_and_motion": "O 96%; stretches Ta–O"}, {"frequency_cm-1": 642, "symmetry": "Ag", "allowed_in": "Raman", "gruneisen_parameter": 0.95, "slope_cm-1_per_GPa": 4.0, "kinetic_energy_and_motion": "O 96%; stretches Ta–O"}, {"frequency_cm-1": 677, "symmetry": "Au", "allowed_in": "neither Raman nor infrared", "gruneisen_parameter": 0.84, "slope_cm-1_per_GPa": 3.8, "kinetic_energy_and_motion": "O 94%; stretches Ta–O"}, {"frequency_cm-1": 684, "symmetry": "B1g", "allowed_in": "Raman", "gruneisen_parameter": 0.84, "slope_cm-1_per_GPa": 3.8, "kinetic_energy_and_motion": "O 95%; stretches Ta–O"}, {"frequency_cm-1": 694, "symmetry": "B3u", "allowed_in": "infrared", "gruneisen_parameter": 0.87, "slope_cm-1_per_GPa": 4.0, "kinetic_energy_and_motion": "O 92%; stretches Ta–O"}, {"frequency_cm-1": 709, "symmetry": "B2u", "allowed_in": "infrared", "gruneisen_parameter": 0.78, "slope_cm-1_per_GPa": 3.6, "kinetic_energy_and_motion": "O 92%; stretches Ta–O"}, {"frequency_cm-1": 718, "symmetry": "B3g", "allowed_in": "Raman", "gruneisen_parameter": 0.77, "slope_cm-1_per_GPa": 3.6, "kinetic_energy_and_motion": "O 94%; stretches Ta–O"}, {"frequency_cm-1": 815, "symmetry": "Au", "allowed_in": "neither Raman nor infrared", "gruneisen_parameter": 0.64, "slope_cm-1_per_GPa": 3.4, "kinetic_energy_and_motion": "O 98%; stretches Ta–O"}, {"frequency_cm-1": 821, "symmetry": "B2g", "allowed_in": "Raman", "gruneisen_parameter": 0.7, "slope_cm-1_per_GPa": 3.8, "kinetic_energy_and_motion": "O 95%; stretches Ta–O"}, {"frequency_cm-1": 830, "symmetry": "B2u", "allowed_in": "infrared", "gruneisen_parameter": 0.55, "slope_cm-1_per_GPa": 3.0, "kinetic_energy_and_motion": "O 99%; stretches Ta–O"}, {"frequency_cm-1": 831, "symmetry": "B1g", "allowed_in": "Raman", "gruneisen_parameter": 0.7, "slope_cm-1_per_GPa": 3.9, "kinetic_energy_and_motion": "O 97%; stretches Ta–O"}, {"frequency_cm-1": 843, "symmetry": "B3g", "allowed_in": "Raman", "gruneisen_parameter": 0.62, "slope_cm-1_per_GPa": 3.5, "kinetic_energy_and_motion": "O 98%; stretches Ta–O"}, {"frequency_cm-1": 845, "symmetry": "B3u", "allowed_in": "infrared", "gruneisen_parameter": 0.61, "slope_cm-1_per_GPa": 3.4, "kinetic_energy_and_motion": "O 97%; stretches Ta–O"}, {"frequency_cm-1": 855, "symmetry": "B1u", "allowed_in": "infrared", "gruneisen_parameter": 0.51, "slope_cm-1_per_GPa": 2.9, "kinetic_energy_and_motion": "O 92%; stretches Ta–O"}, {"frequency_cm-1": 875, "symmetry": "Ag", "allowed_in": "Raman", "gruneisen_parameter": 0.51, "slope_cm-1_per_GPa": 3.0, "kinetic_energy_and_motion": "O 94%; stretches Ta–O"}, {"frequency_cm-1": 877, "symmetry": "B2g", "allowed_in": "Raman", "gruneisen_parameter": 0.51, "slope_cm-1_per_GPa": 3.0, "kinetic_energy_and_motion": "O 94%; stretches Ta–O"}], "bulk_modulus_GPa": 152, "percent_change_of_axes_for_1_percent_of_volume": {"a": 0.31, "b": 0.44, "c": 0.25}}, "ground_state": {"method": "r²SCAN+U", "program": "dft", "energy_above_hull_meV_per_atom": 0, "magnetic_order": "antiferromagnetic"}, "notes_on_the_results": {"notes": ["A separate calculation of its harmonic spectrum, by frozen waves, found no imaginary mode at its own wavevectors."]}, "run_times": {"this_property": ["r²SCAN+U relaxation in a fixed cell, 6 runs (36 atoms, 100 k-points, spin-polarised): from 75 s (2 steps) to 3.6 min (6 steps) on 16 vCPUs (AMD EPYC), summing to 16 min.", "r²SCAN+U finite-difference Γ-point phonons with their ground state, 3 runs (36 atoms, 24 k-points, spin-polarised): 13 to 17 min each on 16 vCPUs, summing to 44 min.", "Together these used 16 vCPU-hours."]}}